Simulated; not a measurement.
{"formula": "TbHoO2(OH)2", "space_group": "Pm", "property": "effective masses", "method": {"name": "r²SCAN without spin–orbit coupling or phonons, as the bare bands' conductivity masses, averaged over each edge's carriers at 300 K", "program": "Our DFT code and BoltzTraP2 26.3.1", "known_error": "We have no test with 4f electrons in the core, and in our tests against HSE06 with spin–orbit coupling, r²SCAN's mean masses were 8% off for the electrons of 12 semiconductors and 13% off for the holes of nine, which were mostly too light."}, "notes": ["A carrier's mass is the harmonic mean over directions.", "The distance to the next band is the least at one k-point, among the states within 0.1 eV of the edge.", "Real 4f levels, which are left out, can lie within the gap, and then take the place of a band edge.", "Coordinates of k are in the reciprocal axes of the conventional cell.", "The remaining notes are on the crystal's structure and ground state.", "Tb and Ho are calculated as trivalent, with their 4f electrons held in the core, so those moments and levels are left out. Their PAW files are pslibrary's, regenerated with an added f projector that was set by agreement with VASP.", "Tb's filled 4f level can really lie above the anions' bands, and narrow the gap greatly.", "The gap in r²SCAN is usually too narrow, unless a real 4f level lies inside it."], "structure": {"cell": {"a": 4.294, "b": 3.632, "c": 5.96, "beta": 109.03}, "sites": [["Tb", "1a", 0, 0, 0], ["Ho", "1b", 0.3339, 0.5, 0.6213], ["O", "1a", 0.4197, 0, 0.3753], ["O", "1a", 0.4309, 0, 0.8574], ["O", "1b", 0.8991, 0.5, 0.757], ["O", "1b", 0.9184, 0.5, 0.2518], ["H", "1a", 0.6517, 0, 0.3969], ["H", "1b", 0.6898, 0.5, 0.2403]], "relaxed_in": "r²SCAN", "starting_structure": "a calculated one from the Open Quantum Materials Database"}, "values": {"electron_mass_mₑ": 0.47, "electron_masses_by_direction_mₑ": {"along b": 0.4, "at 2° from the normal to the bc plane": 0.49, "at 2° from c": 0.56}, "electron_density_of_states_mass_mₑ": 0.47, "effective_density_of_conduction_states_at_300_K_per_cm3": 8e+18, "conduction_bottom_at": "Γ", "distance_to_the_next_conduction_band_eV": 0.53, "hole_mass_mₑ": 1.7, "hole_masses_by_direction_mₑ": {"along a": 0.97, "along b": 1.4, "normal to the ab plane": 12}, "hole_density_of_states_mass_mₑ": 2.3, "effective_density_of_valence_states_at_300_K_per_cm3": 8.7e+19, "valence_top_at": "zone-boundary point k = (0, 0, 0.5)", "distance_to_the_next_valence_band_eV": 0.38}, "ground_state": {"method": "r²SCAN", "program": "our DFT code", "energy_above_hull_meV_per_atom": 1, "magnetic_order_without_4f_moments": "none"}, "run_times": {"this_property": ["Our DFT code, r²SCAN single point with band energies, 3 runs (8 atoms, 96 k-points): from 18 s (bands at 162 k-points) to 36 s (bands at 255 k-points) on 4 vCPUs (Intel Xeon), summing to 79 s.", "Our DFT code, r²SCAN single point with band energies, 2 runs (8 atoms, 96 k-points, bands at 320 k-points): 10 to 24 s each on 16 vCPUs (Intel Xeon).", "BoltzTraP2, band interpolation and Boltzmann transport (8 atoms, 3 bands, 671 irreducible k-points): 12 s on 4 vCPUs (AMD EPYC).", "Together these used 15 vCPU-minutes."]}}